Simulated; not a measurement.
{"formula": "Ba3Te2O9", "space_group": "P6_3/mmc", "property": "Seebeck coefficient against doping and temperature", "of": {"carriers": "electrons"}, "method": {"name": "Boltzmann equation at a constant relaxation time, on HSE06's bands with spin–orbit coupling, as our own script fitted them to its levels and r²SCAN's", "program": "The DFT code and BoltzTraP2 26.3.1", "known_error": "In our only tests with gaps over 1 eV in r²SCAN, on three oxides and TiCoSb, whose gaps reach 2.2 eV, it fell short of all 14 measured coefficients, typically by a third. Our checks add no k-points between the lines that a note describes, so a value can occasionally be off by several times what they show, above all where many bands cross near an edge, as in a supercell."}, "notes": ["Each mass is that of one parabolic band with as many electrons and the same conductivity or Seebeck coefficient.", "The values without an axis are for grains of all orientations side by side.", "While one sign of carrier conducts, the coefficient depends on how the relaxation time changes with energy, and not on its length. The second set of values has scattering in proportion to the density of states, which in doped crystals missed measurements by more, nearly always falling short, and sometimes had the wrong sign.", "The highest power factor is sought among the dopings of 10¹⁷ to 10²¹ per cm³ that give the coefficient the carriers' own sign, and leave the Fermi level within 0.5 eV of the gap.", "Doping only moves the Fermi level in the static crystal's bands, which is crude at 10²¹ per cm³. Phonon drag and polarons are left out, and whether the crystal can be so doped or so heated isn't calculated.", "The remaining notes are on the crystal's structure and ground state.", "The gap in r²SCAN is typically 20 to 30% too narrow, by our tests."], "values": {"net_doping_per_cm3": [1e+18, 1e+19, 1e+20, 1e+21], "seebeck_coefficient_microvolt_per_K": {"300 K": [-391, -202, -63, null], "600 K": [-483, -288, -118, null], "900 K": [-538, -341, -159, null]}, "seebeck_coefficient_with_scattering_by_density_of_states_microvolt_per_K": {"300 K": [-343, -158, -35, null], "600 K": [-431, -237, -75, null], "900 K": [-481, -285, -107, null]}, "seebeck_coefficient_by_axis_microvolt_per_K": {"a": {"300 K": [-391, -202, -64, null], "600 K": [-483, -288, -118, null], "900 K": [-539, -343, -162, null]}, "c": {"300 K": [-390, -201, null, null], "600 K": [-482, -287, -117, null], "900 K": [-534, -338, -154, null]}}, "conductivity_over_relaxation_time_1e18_per_ohm_m_s": {"300 K": [0.06, 0.59, 5.4, null], "600 K": [0.057, 0.56, 5.3, null], "900 K": [0.053, 0.53, 5.0, null]}, "conductivity_over_relaxation_time_by_axis_1e18_per_ohm_m_s": {"a": {"300 K": [0.059, 0.59, 5.4, null], "600 K": [0.056, 0.56, 5.2, null], "900 K": [0.053, 0.53, 5.0, null]}, "c": {"300 K": [0.062, 0.61, 5.5, null], "600 K": [0.058, 0.57, 5.3, null], "900 K": [0.054, 0.54, 5.0, null]}}, "fermi_level_above_the_conduction_band_bottom_eV": {"300 K": [-0.05, 0.02, 0.16, null], "600 K": [-0.16, -0.03, 0.15, null], "900 K": [-0.29, -0.11, 0.12, null]}, "conductivity_mass_in_electron_masses": {"300 K": [0.47, 0.47, 0.52, null], "600 K": [0.5, 0.5, 0.54, null], "900 K": [0.53, 0.53, 0.57, null]}, "seebeck_mass_in_electron_masses": {"300 K": [0.45, 0.45, 0.46, null], "600 K": [0.46, 0.46, 0.48, null], "900 K": [0.47, 0.47, 0.48, null]}, "highest_power_factor_over_relaxation_time_1e10_W_per_m_K2_s": {"300 K": 2.7, "600 K": 7.4, "900 K": 13}, "doping_at_that_power_factor_per_cm3": {"300 K": 3e+19, "600 K": 7e+19, "900 K": 1e+20}, "seebeck_coefficient_at_that_power_factor_microvolt_per_K": {"300 K": -131, "600 K": -137, "900 K": -146}, "gap_of_these_bands_eV": 4.5}, "structure": {"cell": {"a": 5.88, "c": 14.359}, "sites": [["Ba", "2c", "1/3", "2/3", 0.25], ["Ba", "4f", "1/3", "2/3", 0.5608], ["Te", "4e", 0, 0, 0.1495], ["O", "6h", 0.8572, 0.7144, 0.25], ["O", "12k", 0.1634, 0.3268, 0.0911]], "relaxed_in": "r²SCAN", "starting_structure": "a measured one from the Crystallography Open Database"}, "ground_state": {"method": "r²SCAN", "program": "dft", "energy_above_hull_meV_per_atom": 0, "magnetic_order": "none"}, "notes_on_the_results": {"notes": ["The bands are r²SCAN's, corrected by a fit to HSE06's own levels at 33 k-points. Near the edges the fit misses a point that is left out of it by about 5 meV, on average.", "The bands have a gap of 4.50 eV, against a gap of 3.41 eV in r²SCAN with spin–orbit coupling.", "The sums count the calculated bands' states within 1.2 eV of the band edges, with BoltzTraP2's limit on the Fermi function's argument (fd._FD_XMAX) set to 60. For the second set, our script finds the mean squared velocity at each energy in bins of 0.005 meV, on up to eight randomly shifted k-meshes.", "BoltzTraP2 interpolated the bands from 91 k-points that symmetry leaves distinct, and misses further points near the edges by about 2 meV. The crystal's lattice planes lie up to 14.4 Å apart, so each k-point near a band edge was put on a line of 12 across the zone, at right angles to those planes. As a check, the sums were repeated with lines of half as many, and with a Fourier series that is smoother from one line to the next, each time with other random shifts. That changes the given tables of Seebeck coefficients and conductivities by 5% or less, with a coefficient's size taken as at least 86 μV/K and at most 500. Any that it changes by over 5%, or doesn't give, is null, as is an axis's coefficient wherever its conductivity is. So is any mass or power factor that rests on one, or itself changes by over 10%, or whose best doping isn't settled.", "A Seebeck coefficient is also null where the Fermi level would lie over 0.5 eV beyond the gap, which wasn't calculated."]}, "run_times": {"this_property": ["r²SCAN+SOC single point with band energies, 4 runs (28 atoms, 32 k-points): from 13 s (bands at 3 k-points) to 57 s (bands at 41 k-points) on 16 vCPUs (AMD EPYC), summing to 1.9 min.", "Gaussian-process model of a hybrid's correction to the bands, 3 runs: 1 to 2 s each on 4 vCPUs (AMD EPYC), summing to 4 s.", "HSE06+SOC single point with band energies, 5 runs (28 atoms, 18 k-points, light settings): from 2.1 min (bands at 4 k-points) to 2.6 min (bands at 6 k-points) on 32 vCPUs (AMD EPYC), summing to 12 min.", "r²SCAN+SOC single point with band energies (28 atoms, 32 k-points, bands at 65 k-points): 3.6 min on 16 vCPUs (Intel Xeon).", "BoltzTraP2, band interpolation and Boltzmann transport, 3 runs (28 atoms, 28 bands): from 22 s (91 irreducible k-points) to 28 s (58 irreducible k-points) on 4 vCPUs (AMD EPYC), summing to 75 s.", "Together these used 8.0 vCPU-hours."]}}